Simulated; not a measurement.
{"formula": "InCr3VTe8", "space_group": "R3m", "property": "magnetic moments under pressure", "method": {"name": "r²SCAN+rVV10, from cells of slightly less and more volume with the shape and atoms relaxed, at 0 K", "program": "dft", "known_error": "In our tests of r²SCAN on three strongly magnetic metals, the net moment's fall with pressure was within 12% of the measured one in two of them, but three times too small in YFe₂, and in 29 crystals whose d ln m/d ln V was 1 or more, another meta-GGA found no magnetic order in half, and typically differed by a factor of two in the rest."}, "notes": ["The values leave out spin–orbit coupling.", "The remaining notes are on the crystal's structure and ground state.", "r²SCAN+rVV10 can give a metal moments that are too large, or that the real one lacks, and can choose the wrong order."], "caution": "Some of these results are doubtful; see the notes after them.", "structure": {"cell": {"a": 8.056, "c": 19.456}, "sites": [["In", "3a", 0, 0, 0], ["Cr", "9b", 0.1568, 0.8432, 0.4574], ["V", "3a", 0, 0, 0.6044], ["Te", "3a", 0, 0, 0.3756], ["Te", "3a", 0, 0, 0.8585], ["Te", "9b", 0.1447, 0.8553, 0.7078], ["Te", "9b", 0.1675, 0.8325, 0.2014]], "relaxed_in": "r²SCAN+rVV10", "starting_structure": "a calculated one, made by putting other elements into a structure from the Materials Project or the Crystallography Open Database and relaxing it with the learned potential PET-OMat"}, "values": {"log_moment_slope_with_log_volume": 0.56, "hydrostatic_bulk_modulus_GPa": 42.5}, "ground_state": {"method": "r²SCAN+rVV10", "program": "dft", "energy_above_hull_meV_per_atom": 33, "magnetic_order": "ferromagnetic"}, "notes_on_the_results": {"notes": ["With 2% less and more volume (steps of 0.02 in ln V), and the shape and atoms relaxed, in the same magnetic order, the pressure changes by +0.89 and −0.81 GPa, which is a bulk modulus of 42.5 GPa. Each 1% of volume changes a by 0.32% and c by 0.36%.", "The integral of the spin density's size, which is 1.16 μB per atom, changes by −1.11% when squeezed and by +1.11% when stretched, so d ln m/d ln V is 0.56. The net moment changes by −0.001 and +0.001 μB per formula unit.", "Its elastic constants didn't settle whether the structure is mechanically stable, and these results are for it with its symmetry kept.", "The remaining notes are on the crystal's structure and ground state.", "The V ions lie on a symmetry axis and, by a rough count from the net moment, may have their d level partly filled, and no run started from a Jahn–Teller distortion that alternates from ion to ion. So r²SCAN+rVV10 could have missed a gap that needs such a distortion, or an order of the orbitals or charges."]}, "run_times": {"this_property": ["r²SCAN+rVV10 relaxation in a fixed cell, 5 runs (13 atoms, 7×7×7 k-mesh, spin-polarised): from 79 s (3 steps) to 2.8 min (5 steps) on 16 vCPUs (AMD EPYC), summing to 9.3 min."]}}